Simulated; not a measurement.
{"step": "CH3N(C)CCHN(CH2)CH2* → CH2N(CH2)CHC* + CH3NC*", "face": "δ-Ni₂Si(100)", "about": "Part of a network of reactions for the thermal atomic layer deposition of Ni2Si on itself. The slab was cut from the crystal at rev-vdW-DF2's lattice (a = 5.016, b = 3.715, c = 7.040 Å), and is 6.9 Å thick, with its lowest 44% of atoms held and Ni outermost. In rev-vdW-DF2 it had the lowest surface energy, by only 1 to 3%, of 57 endings of 9 low-index faces that aren't polar, each in its smallest cell, at chemical potentials midway between those of the film's equilibria with its two neighbouring solids. In rev-vdW-DF2's tests of this slab with Cl, CO and an adatom, a finer k-mesh than the energies' moved an energy of adsorption by up to 0.007 eV (0.5%), a wider cell (where the site was the same) by 0.009 eV (0.7%), and more held layers by 0.07 eV (5.0%), where the percentages are of those energies' mean size. The film is taken to be this form of the crystal, though it may grow in another, or be amorphous.", "method": "Plane-wave PAW DFT in our DFT code. rev-vdW-DF2 made the structures and vibrations, from starts that learned potentials proposed, and r²SCAN+rVV10, optB88-vdW and RPBE are single points on those structures. optB88-vdW is close kin to rev-vdW-DF2, so their agreement shows little, and RPBE has no dispersion, so it binds large fragments too weakly. A star marks what is adsorbed. Each fragment is alone in its cell on a clean face, where a film that grows is crowded and rough. Energies are electronic, with no zero-point energy unless they say so. The slab is Ni48Si24, with its lowest 32 atoms held, in a cell of 1.05 nm² by 25 Å, with a dipole correction. Its k-mesh is 2×2 shifted for structures and 3×3 for energies, which are extrapolated from a Gaussian smearing of 0.2 eV. Each energy had a search for lower electronic states. rev-vdW-DF2's also tested for a magnet, and the other methods have spin only where it found one. Wavenumbers are with the slab held still, so by the reduced mass the stretch of a bond to one of its atoms is too low, by up to about half where that atom is much the lighter. Reactants and products are each at their lowest found, and apart, from runs that aren't among those timed here. Atoms count as bonded within 1.22 times the sum of their covalent radii plus 0.1 Å, and hollows of different stacking aren't told apart.", "search": "The learned potential PET-MAD began 18 scans and 40 guesses with the bonds half made, and refined the lowest, which it also tried at 24 other places. Another learned potential climbed from 32 copies of the lowest tops. DFT tried 4 of the lowest paths, and a lower one may exist. Moves between sites and conformers are taken to be faster than the step. One calculator jumped between all these structures, which is the likely cause of any warning on its trajectory's energy.", "known_errors": ["Against 15 barriers of small molecules on Ru, Rh, Ir and NiAl, derived from measurements (three are those of functionals that match molecular beams, one of them RPBE), the mean absolute error was 0.41 eV (46% of the mean size) in rev-vdW-DF2, 0.50 (55%) in r²SCAN+rVV10, 0.35 (39%) in optB88-vdW and 0.16 (18%) in RPBE. On average rev-vdW-DF2 put the 7 from the gas 0.56 eV (77%) too low, the 5 splittings on the surface 0.29 eV (31%) too low and the 3 recombinations 0.28 eV (22%) too high. In rev-vdW-DF2, 29 differences between them of over 0.2 eV (0.87 on average) were 58% off, and 86% had the right sign. So rev-vdW-DF2 missed our pass mark (0.2 eV and 25%, with differences under 50% off and 85% right in sign). RPBE met it. Trends between faces are barely tested. No measured case had a halogen, a precursor or a large ligand, or was on Mo or a silicide.", "A random 162 steps were searched again on PET-MAD alone, about three times as hard and from another seed. In rev-vdW-DF2 its top was over 0.1 eV lower (about 14% of a typical barrier) in 24, and that much higher in 11. Only 10 of the lower ones were converged saddles that lead to the products, and those were at most 0.5 eV lower.", "As a test of the program alone, VASP made r²SCAN+rVV10 single points on the same structures for 1099 steps of smaller fragments without spin. Its barriers differed from our DFT code's by a mean 0.004 eV (0.6% of their mean size), and by at most 0.03."], "outcome": "The top is a saddle that was converged on DFT's forces, with a negative curvature along its mode. DFT relaxations from its two sides gave the structures before and after it. Those could stop at 0.05 eV/Å, so either may be a shelf and no true minimum.", "top_above_the_reactants_eV": {"rev-vdW-DF2": 1.02, "r²SCAN+rVV10": 1.05, "optB88-vdW": 0.96, "RPBE": 0.9, "range": "0.15 eV, 15% of their mean size (0.09 eV without RPBE)"}, "reaction_energy_eV": {"rev-vdW-DF2": -0.17, "r²SCAN+rVV10": -0.3, "optB88-vdW": -0.29, "RPBE": -0.42, "range": "0.25 eV, 85% of their mean size (0.13 eV without RPBE)", "signs": "agree"}, "rates": {"about": "By transition-state theory, at kT/h over the highest in free energy of the top and the two sides, with no tunnelling, diffusion or count of equivalent paths. Where two fragments meet, a constant is per site, and is to be multiplied by both coverages. The adsorbate's atoms vibrate harmonically on a rigid slab, with imaginary modes and those under 50 cm⁻¹ raised to that, which understates the entropy of what is loosely bound.", "°C": [200, 300, 400], "forward": {"rev-vdW-DF2_zero_point_change_to_the_top_eV": -0.08, "rev-vdW-DF2_prefactor_over_the_top_at_300_°C_per_s": "2.4e+13", "log10_rate_constant_per_s": {"rev-vdW-DF2": [3.2, 5.1, 6.4], "r²SCAN+rVV10": [2.9, 4.8, 6.2], "optB88-vdW": [3.9, 5.6, 6.8], "RPBE": [4.5, 6.1, 7.3], "range": [1.6, 1.3, 1.1], "range_without_RPBE": [1.0, 0.8, 0.6]}}, "backward": {"rev-vdW-DF2_zero_point_change_to_the_top_eV": -0.06, "rev-vdW-DF2_prefactor_over_the_top_at_300_°C_per_s": "1.9e+12", "log10_rate_constant_per_s": {"rev-vdW-DF2": [0.1, 2.3, 3.8], "r²SCAN+rVV10": [-1.5, 0.9, 2.6], "optB88-vdW": [-0.5, 1.7, 3.3], "RPBE": [-1.2, 1.1, 2.8], "range": [1.6, 1.4, 1.2], "range_without_RPBE": [1.6, 1.4, 1.2]}}}, "in_rev-vdW-DF2": {"apart": {"CH3N(C)CCHN(CH2)CH2*": "C to 2 Ni and 1 Si; C to 2 Ni; C to 1 Ni (×3)", "CH2N(CH2)CHC*": "C to 1 Ni and 1 Si; C to 1 Ni (×2)", "CH3NC*": "C to 1 Ni; N to 1 Ni"}, "along_the_path": {"before": {"eV_against_the_top_on_the_structures_mesh": -1.03, "parting_N2–C7_Å": 1.41, "bonded": "C to 2 Ni and 1 Si; C to 2 Ni; C to 1 Ni (×3)"}, "top": {"eV_against_the_top_on_the_structures_mesh": 0.0, "parting_N2–C7_Å": 2.17, "bonded": "C to 2 Ni (×2); C to 1 Ni (×3)"}, "after": {"eV_against_the_top_on_the_structures_mesh": -0.53, "parting_N2–C7_Å": 3.81, "bonded": "C to 2 Ni (×2); C to 1 Ni (×2)"}}, "at_the_top": {"bonds_to_the_slab_Å": {"C1–Ni(s)": [1.89, 1.91], "C7–Ni(s)": [1.84, 1.93], "C8–Ni(s)": [2.23], "C11–Ni(s)": [2.04], "C14–Ni(s)": [1.99]}, "own_bonds_Å": {"C1–N2": 1.25, "N2–C3": 1.45, "C7–C8": 1.4, "C8–N10": 1.41, "N10–C11": 1.43, "N10–C14": 1.42}, "bader_charge_e": -0.81, "bader_charges_e": {"C1": 0.34, "N2": -1.14, "C3": 0.36, "C7": -0.28, "C8": 0.27, "N10": -1.06, "C11": 0.2, "C14": 0.21}, "work_function_eV": {"clean": 4.95, "with_it": 4.0}, "d_band_centre_of_the_bonded_atoms_when_clean_eV": -1.48, "largest_move_of_a_slab_atom_Å": 0.51, "wavenumbers_cm-1": "267i 71 111 132 190 201 208 221 293 294 349 354 384 400 445 480 500 501 592 603 678 685 827 891 952 960 1063 1068 1083 1104 1187 1249 1313 1364 1379 1386 1424 1432 1439 1591 2905 2947 2962 2991 3028 3048 3057 3067", "structure_Å": "C1 0.00 0.00 1.12; N2 -0.69 0.62 1.97; C3 -1.29 0.08 3.17; H4 -1.52 0.90 3.87; H5 -0.61 -0.63 3.66; H6 -2.22 -0.46 2.92; C7 -1.96 2.15 1.13; C8 -3.13 2.23 1.89; H9 -3.44 1.47 2.61; N10 -3.97 3.36 1.91; C11 -3.51 4.65 1.51; H12 -4.09 5.42 2.05; H13 -2.43 4.74 1.66; C14 -5.37 3.15 1.96; H15 -5.62 2.16 2.35; H16 -5.90 3.97 2.46; Ni(s) 1.23 0.28 -0.28; Ni(s) -0.35 -1.55 0.07; Ni(s) -1.35 2.83 -0.48; Ni(s) -3.08 1.08 -0.02; Ni(s) -3.97 5.28 -0.37; Ni(s) -5.82 3.42 0.04"}}, "run_times": ["a search for a fragment's poses with the learned potential PET-MAD (88 atoms): 1,326 s on 16 vCPUs (Intel Xeon).", "a search for a step's saddles with the learned potential PET-MAD (88 atoms): 893 s on 16 vCPUs (Intel Xeon).", "rev-vdW-DF2 search for a saddle and its ends in our DFT code, with the learned potential PET-MAD choosing the steps, 2 runs (88 atoms): 331 to 724 s each on 16 vCPUs (AMD EPYC).", "rev-vdW-DF2 relaxation of a slab in our DFT code (72 atoms): 23 s on 16 vCPUs (AMD EPYC).", "rev-vdW-DF2 single point on a slab in our DFT code, with a search for lower electronic states, 3 runs (72 to 88 atoms): 17 to 288 s each on 16 vCPUs (AMD EPYC).", "r²SCAN+rVV10 single point on a slab in our DFT code, with a search for lower electronic states, 2 runs (72 to 88 atoms): 100 to 343 s each on 16 vCPUs (AMD EPYC, Intel Xeon).", "optB88-vdW single point on a slab in our DFT code, with a search for lower electronic states, 2 runs (72 to 88 atoms): 37 to 64 s each on 16 vCPUs (AMD EPYC).", "RPBE single point on a slab in our DFT code, with a search for lower electronic states, 2 runs (72 to 88 atoms): 30 to 33 s each on 16 vCPUs (AMD EPYC).", "searches for saddles and their ends with a learned potential, and not DFT (88 atoms): 20 s on one shared H100.", "rev-vdW-DF2 force constants of an adsorbate by finite differences in our DFT code, 3 runs (88 atoms): 403 to 513 s each on 16 vCPUs (AMD EPYC)."]}